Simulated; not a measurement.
{"formula": "C16H14NPS2", "space_group": "Pc", "property": "relaxed structure and formation energy", "method": {"name": "r²SCAN+rVV10", "program": "dft", "known_error": "On molecular and organic crystals with hydrogen in our tests, none with a Hubbard U, it put 14 formation energies 0.1 eV per atom below their measured enthalpies, and made volumes 5% too small, on average. Its competing phases and elements may have used any of our builds. Put on one zero, their energies agreed within 0.13 meV per atom in nine of ten, but about one magnetic run in fifty ended in another state."}, "notes": ["The hull is built from a list of measured and predicted phases of these elements, in the same method. Most of those were relaxed by a learned potential and then loosely by DFT, which in a few left the potential's cell as it was.", "The formation energy leaves out zero-point energy, which matters with so much hydrogen.", "The cohesive energy is relative to free atoms, and not to free molecules.", "An organic compound can lie far above the hull and still keep, since its bonds change only over high barriers.", "The groups are judged by their atoms' distances, and leave out bonds to metals.", "A label such as C1 counts that element's sites, in the structure's order.", "Our list of phases has no other structure of this formula, so none was compared.", "In a crystal of molecules, the gap in r²SCAN+rVV10 was typically 35 to 45% narrower than by G₀W₀ in our tests."], "values": {"formation_energy_eV_per_atom": 0.025, "energy_above_hull_meV_per_atom": 213, "cohesive_energy_eV_per_atom": 4.99, "band_gap_eV": 3.06, "gap_is_direct": false, "least_direct_gap_eV": 3.1, "density_g_per_cm3": 1.43, "volume_Å3_per_atom": 10.79, "magnetic_order": "none", "covalent_groups_of_non_metals_per_formula_unit": {"C16H14NPS2": 1}, "dimensions_of_bonding": 0, "is_polar": true, "nearest_neighbours_Å": {"C–H": 1.08, "C–C": 1.36, "C–N": 1.37, "C–S": 1.66, "C–P": 1.8}, "neighbours": {"C1": "1 H at 1.08 Å, 1 C at 1.36 Å and 1 N at 1.37 Å (C–C–N 114°)", "C2, C3, C5, C7, C8, C10, C11, C12, C13 and C14": "1 H at 1.08 to 1.09 Å and 2 C at 1.39 to 1.40 Å (C–C–C 120 to 121°)", "C4": "1 C at 1.36 Å, 1 S at 1.75 Å and 1 P at 1.80 Å", "C6 and C9": "2 C at 1.40 Å (119° apart) and 1 P at 1.83 Å", "C15": "3 H at 1.09 Å and 1 N at 1.45 Å", "C16": "1 N at 1.37 Å and 2 S at 1.66 and 1.73 Å", "H1, H2, H3, H4, H5, H6, H7, H8, H9, H10, H11, H12, H13 and H14": "1 C at 1.08 to 1.09 Å", "P": "3 C (1 at 1.80 and 2 at 1.83 Å)", "N": "3 C (2 at 1.37 and 1 at 1.45 Å)", "S1": "2 C at 1.73 and 1.75 Å (93° apart)", "S2": "1 C at 1.66 Å"}, "lowest_mixture_of_other_formulas": [{"formula": "CH4", "space_group": "I-43m", "share_of_atoms": 0.41, "formation_energy_eV_per_atom": -0.258, "structure_is_from": "the Materials Project"}, {"formula": "C", "share_of_atoms": 0.389}, {"formula": "(NH4)2P2S6", "space_group": "I222", "share_of_atoms": 0.176, "formation_energy_eV_per_atom": -0.406, "structure_is_from": "our own calculations"}, {"formula": "PN2H", "space_group": "P2_12_12_1", "share_of_atoms": 0.02, "formation_energy_eV_per_atom": -0.521, "structure_is_from": "the Materials Project"}, {"formula": "P", "share_of_atoms": 0.005}], "energy_above_that_mixture_meV_per_atom": 213}, "structure": {"cell": {"a": 8.684, "b": 9.541, "c": 9.219, "beta": 106.22}, "sites": [["C", "2a", 0, 0.0102, 0], ["C", "2a", 0.0128, 0.3729, 0.4208], ["C", "2a", 0.0572, 0.2947, 0.3118], ["C", "2a", 0.1066, 0.1159, 0.0482], ["C", "2a", 0.1136, 0.3815, 0.5671], ["C", "2a", 0.2032, 0.2228, 0.3487], ["C", "2a", 0.2586, 0.3096, 0.6051], ["C", "2a", 0.3024, 0.2294, 0.4971], ["C", "2a", 0.4102, 0.2325, 0.1572], ["C", "2a", 0.4574, 0.1955, 0.0289], ["C", "2a", 0.4767, 0.3518, 0.2387], ["C", "2a", 0.5683, 0.2763, 0.983], ["C", "2a", 0.5876, 0.4324, 0.192], ["C", "2a", 0.6343, 0.395, 0.0649], ["C", "2a", 0.7526, 0.0578, 0.3005], ["C", "2a", 0.8877, 0.1694, 0.8104], ["H", "2a", 0.0014, 0.0917, 0.5519], ["H", "2a", 0.0787, 0.4432, 0.6515], ["H", "2a", 0.337, 0.3146, 0.7193], ["H", "2a", 0.4153, 0.1724, 0.5287], ["H", "2a", 0.4064, 0.1034, 0.9635], ["H", "2a", 0.4412, 0.3835, 0.3376], ["H", "2a", 0.6028, 0.2468, 0.8826], ["H", "2a", 0.636, 0.4731, 0.7531], ["H", "2a", 0.6369, 0.0111, 0.2966], ["H", "2a", 0.7207, 0.4595, 0.0302], ["H", "2a", 0.7552, 0.079, 0.1851], ["H", "2a", 0.7699, 0.1537, 0.3666], ["H", "2a", 0.8985, 0.4271, 0.3906], ["H", "2a", 0.9768, 0.2894, 0.1984], ["P", "2a", 0.2728, 0.1141, 0.2166], ["N", "2a", 0.8802, 0.0397, 0.8711], ["S", "2a", 0.054, 0.2561, 0.9224], ["S", "2a", 0.7586, 0.2335, 0.6557]], "relaxed_in": "r²SCAN+rVV10", "before_relaxation": {"source": "a measured one from the Crystallography Open Database", "space_group": "Pc", "cell": {"a": 8.727, "b": 9.657, "c": 9.348, "beta": 106.29}, "sites": [["C", "2a", 0, 0.013, 0], ["C", "2a", 0.017, 0.372, 0.4163], ["C", "2a", 0.0606, 0.2959, 0.3082], ["C", "2a", 0.1056, 0.1171, 0.0468], ["C", "2a", 0.1163, 0.3772, 0.5608], ["C", "2a", 0.2044, 0.2223, 0.3435], ["C", "2a", 0.2592, 0.3042, 0.5978], ["C", "2a", 0.3028, 0.2261, 0.4903], ["C", "2a", 0.4086, 0.2326, 0.1522], ["C", "2a", 0.4572, 0.194, 0.0274], ["C", "2a", 0.4725, 0.3516, 0.2304], ["C", "2a", 0.5667, 0.2742, 0.9806], ["C", "2a", 0.5826, 0.4313, 0.1831], ["C", "2a", 0.6298, 0.393, 0.0593], ["C", "2a", 0.7514, 0.0555, 0.3031], ["C", "2a", 0.8877, 0.1689, 0.8117], ["H", "2a", 0.0079, 0.073, 0.5509], ["H", "2a", 0.0867, 0.4304, 0.6343], ["H", "2a", 0.3273, 0.3076, 0.6968], ["H", "2a", 0.3999, 0.1752, 0.5166], ["H", "2a", 0.4151, 0.1124, 0.9741], ["H", "2a", 0.4413, 0.3786, 0.3159], ["H", "2a", 0.5982, 0.2477, 0.8951], ["H", "2a", 0.6256, 0.4873, 0.7364], ["H", "2a", 0.6478, 0.0122, 0.2951], ["H", "2a", 0.7051, 0.4476, 0.0281], ["H", "2a", 0.7582, 0.0805, 0.2035], ["H", "2a", 0.7624, 0.1391, 0.3646], ["H", "2a", 0.9186, 0.4209, 0.3912], ["H", "2a", 0.9922, 0.2937, 0.2093], ["P", "2a", 0.2732, 0.1146, 0.2128], ["N", "2a", 0.8796, 0.0419, 0.8721], ["S", "2a", 0.0534, 0.255, 0.9217], ["S", "2a", 0.7606, 0.2334, 0.6584]]}}, "measured": ["Measured at 100 K: a = 8.727 Å, b = 9.657 Å, c = 9.348 Å and β = 106.29° (Begum et al., Dalton transactions, 2016; COD 7037929). The relaxed volume is 3.0% smaller. In the measured cell, the relaxed fractional coordinates put every atom but H within 0.07 Å of its measured place, and every H within 0.21 Å. A measured place of H is often rough, above all where it was found with X-rays, which hardly see H and put it too near the atom that it is bonded to."], "notes_on_the_results": {"notes": ["DFT reaches this structure both by itself and after a learned potential has taken the relaxation's first steps. No distortion of lower symmetry was looked for, except any that an order of spins or orbitals brings, so the crystal may be unstable against one.", "The strongest bonds, judged by their lengths, form separate C₁₆H₁₄PNS₂ groups, and the shortest contact between those is H–H at 2.46 Å. Between atoms other than H it is C–C at 3.31 Å.", "The formation energy is relative to graphite, H₂ molecules, black P (measured enthalpies usually start from red P or else from white P, which lies higher), N₂ molecules and orthorhombic S₈.", "No moments survive from a start with parallel spins.", "The band gap is indirect, from Γ to a point near k = (0.07, 0.5, 0.32). The least direct gap lies at the zone-boundary point k = (0.5, 0.5, 0). Here k is in the reciprocal axes of the conventional cell."]}, "run_times": {"relaxation_and_ground_state": ["The learned potential PET-MAD, first guess at the structure, which DFT may not use (68 atoms): 21 s on 4 vCPUs (Intel Xeon).", "r²SCAN+rVV10 single point, 2 runs (68 atoms, spin-polarised): 29 s (12 k-points) and 30 s (16 k-points) on 16 vCPUs (Intel Xeon).", "r²SCAN+rVV10 relaxation, 4 runs (68 atoms): from 21 s (8 k-points, 4 steps) to 47 s (60 k-points, 2 steps) on 16 vCPUs (Intel Xeon), summing to 2.2 min.", "r²SCAN+rVV10 single point with band energies, 2 runs (68 atoms, 16 k-points): 41 s (bands at 48 k-points) and 52 s (bands at 60 k-points) on 16 vCPUs (Intel Xeon).", "Together these used 77 vCPU-minutes."]}}